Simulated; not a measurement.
{"formula": "SrTeSe3", "space_group": "Pnma", "property": "Bader charges", "method": {"name": "r²SCAN+rVV10, with Bader's analysis of the density", "program": "our DFT code", "known_error": "In our tests on over 100 crystals, our DFT code's and VASP's mean charges of an element differed by 0.01 e in the median, and by about 0.3 e at most, in perchlorates, where our DFT code's match a calculation with all the electrons."}, "notes": ["Sites are numbered by element in the order of the structure's list, and are given only where an element's atoms differ by 0.05 e or more.", "A Bader charge is not an oxidation state: in a salt it's usually smaller, and in an alloy it also counts how the atoms share the space.", "Our own script averages the atoms' charges, and gives any maximum of the density on a bond between two like atoms of a non-metal or metalloid to those atoms.", "The values leave out spin–orbit coupling.", "The remaining notes are on the crystal's structure and ground state.", "The gap in r²SCAN+rVV10 is typically 20 to 30% too narrow, by our tests."], "caution": "The crystal's structure or ground state is in some doubt; see the notes after the results.", "structure": {"cell": {"a": 7.553, "b": 7.245, "c": 10.778}, "sites": [["Sr", "4c", 0.2337, 0.25, 0.0911], ["Te", "4c", 0.4565, 0.25, 0.7591], ["Se", "4c", 0.1126, 0.25, 0.5356], ["Se", "8d", 0.1211, 0.5161, 0.8436]], "relaxed_in": "r²SCAN+rVV10", "starting_structure": "a calculated one from the Open Quantum Materials Database"}, "values": {"mean_charges_e": {"Sr": 1.57, "Te": 0.79, "Se": -0.79}, "charges_of_unlike_sites_e": {"Se1": -0.74, "Se2": -0.81}, "mean_basin_volumes_Å3": {"Sr": 21.0, "Te": 24.4, "Se": 34.0}}, "ground_state": {"method": "r²SCAN+rVV10", "program": "our DFT code", "energy_above_hull_meV_per_atom": 63, "magnetic_order": "none"}, "notes_on_the_results": {"notes": ["The remaining notes are on the crystal's structure and ground state.", "The crystal lies 63 meV per atom above another structure of this formula, one built by analogy with a form of SrBiSe₃, in space group P2_12_12_1."]}, "run_times": {"this_property": ["Our DFT code, r²SCAN+rVV10 single point with Bader charges (20 atoms, 72 k-points): 32 s on 16 vCPUs (Intel Xeon)."]}}